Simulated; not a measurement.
{"formula": "Ag4Sn2Te5", "space_group": "R-3m", "property": "band gap", "method": {"name": "HSE06, without phonons or spin–orbit coupling, but for the values that name the coupling", "program": "dft", "known_error": "In our tests HSE06 closed several narrow gaps, of up to 0.3 eV, and an optical one of 0.75 eV. A zero can also be false where the real crystal has a lower symmetry."}, "notes": ["The calculation keeps the crystal's symmetry, so it could miss a gap that needs orbitals or charges to order, or atoms to pair."], "structure": {"cell": {"a": 4.379, "c": 57.827}, "sites": [["Ag", "6c", 0, 0, 0.0856], ["Ag", "6c", 0, 0, 0.1815], ["Sn", "6c", 0, 0, 0.3656], ["Te", "3a", 0, 0, 0], ["Te", "6c", 0, 0, 0.1322], ["Te", "6c", 0, 0, 0.2695]], "relaxed_in": "r²SCAN+rVV10", "starting_structure": "a calculated one from the Alexandria database"}, "values": {"band_gap_eV": 0.0, "band_gap_with_spin_orbit_eV": 0.0}, "ground_state": {"method": "r²SCAN+rVV10", "program": "dft", "energy_above_hull_meV_per_atom": 87, "band_gap_eV": 0.0, "band_gap_with_spin_orbit_eV": 0.0, "magnetic_order": "none"}, "notes_on_the_results": {"notes": ["When HSE06 is made self-consistent with spin–orbit coupling, there is still no gap."]}, "run_times": {"this_property": ["HSE06 single point with band energies (11 atoms, 49 k-points, bands at 4 k-points): 84 s on 16 vCPUs (AMD EPYC).", "HSE06 single point (11 atoms, 49 k-points): 40 s on 16 vCPUs (AMD EPYC).", "r²SCAN+SOC single point with band energies (11 atoms, 121 k-points, with a search for the band edges over many further k-points): 25 s on 16 vCPUs (AMD EPYC).", "HSE06+SOC single point with band energies (11 atoms, 49 k-points, bands at 3 k-points): 3.3 min on 32 vCPUs (AMD EPYC).", "r²SCAN single point, 2 runs (11 atoms): 9 s (49 k-points) and 21 s (361 k-points) on 4 vCPUs (AMD EPYC).", "r²SCAN single point with band energies (11 atoms, 169 k-points, bands at 88 k-points): 12 s on 16 vCPUs (AMD EPYC).", "Together these used 2.5 vCPU-hours."]}}